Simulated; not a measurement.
{"formula": "La3YSc4O12", "space_group": "Pm", "property": "electric field gradients and quadrupole couplings", "method": {"name": "r²SCAN", "program": "dft", "known_error": "In our tests on 74 crystals, 83 quadrupole couplings of various elements lay typically 10% from the measured ones, and within 25% four times in five, though small ones can be far off."}, "notes": ["The gradients are for atoms at rest. Vzz is the tensor's principal value of largest size. A coupling is the size of eQVzz/h, for the isotope's tabulated quadrupole moment Q (Stone, IAEA, INDC(NDS)-0833, 2021). A site's number counts its element's sites in the structure's order.", "The remaining notes are on the crystal's structure and ground state.", "The gap in r²SCAN is typically 20 to 30% too narrow, by our tests."], "caution": "Some of these results are doubtful; see the notes after them.", "values": {"sites": {"La1": {"Vzz_1e21_V_per_m2": -15.5, "asymmetry": 0.09, "isotope": "139La", "quadrupole_coupling_size_MHz": 77.2, "highest_NQR_line_MHz": 16.5}, "La2": {"Vzz_1e21_V_per_m2": -10.5, "asymmetry": 0.26, "isotope": "139La", "quadrupole_coupling_size_MHz": 52.5, "highest_NQR_line_MHz": 11.2}, "La3": {"Vzz_1e21_V_per_m2": -12.3, "asymmetry": 0.11, "isotope": "139La", "quadrupole_coupling_size_MHz": 61.1, "highest_NQR_line_MHz": 13.1}, "Y": {"Vzz_1e21_V_per_m2": -8.48, "asymmetry": 0.55}, "Sc1": {"Vzz_1e21_V_per_m2": 0.82, "asymmetry": 0.99, "isotope": "45Sc", "quadrupole_coupling_size_MHz": 4.35, "highest_NQR_line_MHz": 0.834}, "Sc2": {"Vzz_1e21_V_per_m2": -1.3, "asymmetry": 0.41, "Vzz_axis": "at 26° to its shortest bond (to O)", "isotope": "45Sc", "quadrupole_coupling_size_MHz": 6.91, "highest_NQR_line_MHz": 1.45}, "O1": {"Vzz_1e21_V_per_m2": 0.65, "asymmetry": 0.75, "isotope": "17O", "quadrupole_coupling_size_MHz": 0.402, "highest_NQR_line_MHz": 0.111}, "O2": {"Vzz_1e21_V_per_m2": 0.71, "asymmetry": 0.58, "isotope": "17O", "quadrupole_coupling_size_MHz": 0.44, "highest_NQR_line_MHz": 0.125}, "O3": {"Vzz_1e21_V_per_m2": 0.99, "asymmetry": 0.55, "isotope": "17O", "quadrupole_coupling_size_MHz": 0.613, "highest_NQR_line_MHz": 0.175}, "O4": {"Vzz_1e21_V_per_m2": 0.85, "asymmetry": 0.71, "isotope": "17O", "quadrupole_coupling_size_MHz": 0.528, "highest_NQR_line_MHz": 0.147}, "O5": {"Vzz_1e21_V_per_m2": 1.93, "asymmetry": 0.32, "isotope": "17O", "quadrupole_coupling_size_MHz": 1.2, "highest_NQR_line_MHz": 0.352}, "O6": {"Vzz_1e21_V_per_m2": 2.4, "asymmetry": 0.32, "isotope": "17O", "quadrupole_coupling_size_MHz": 1.48, "highest_NQR_line_MHz": 0.437}, "O7": {"Vzz_1e21_V_per_m2": 2.24, "asymmetry": 0.13, "isotope": "17O", "quadrupole_coupling_size_MHz": 1.39, "highest_NQR_line_MHz": 0.415}, "O8": {"Vzz_1e21_V_per_m2": 1.42, "asymmetry": 0.68, "isotope": "17O", "quadrupole_coupling_size_MHz": 0.878, "highest_NQR_line_MHz": 0.245}}}, "structure": {"cell": {"a": 5.615, "b": 8.053, "c": 5.783, "beta": 90.09}, "sites": [["La", "1a", 0, 0, 0], ["La", "1a", 0.4758, 0, 0.4926], ["La", "1b", 0.4996, 0.5, 0.5888], ["Y", "1b", 0.9705, 0.5, 0.101], ["Sc", "2c", 0.4875, 0.2546, 0.0416], ["Sc", "2c", 0.9912, 0.2534, 0.5444], ["O", "1a", 0.5857, 0, 0.07], ["O", "1a", 0.8922, 0, 0.5778], ["O", "1b", 0.0897, 0.5, 0.4876], ["O", "1b", 0.3607, 0.5, 0.008], ["O", "2c", 0.1942, 0.1965, 0.2468], ["O", "2c", 0.2945, 0.2012, 0.7395], ["O", "2c", 0.6984, 0.308, 0.3333], ["O", "2c", 0.7962, 0.3144, 0.8484]], "relaxed_in": "r²SCAN", "starting_structure": "a calculated one from the Materials Project"}, "ground_state": {"method": "r²SCAN", "program": "dft", "energy_above_hull_meV_per_atom": 13, "magnetic_order": "none"}, "notes_on_the_results": {"notes": ["Where the asymmetry is near 1, Vzz's sign and axis say little."]}, "run_times": {"this_property": ["r²SCAN single point with electric field gradients (20 atoms, 150 k-points): 14 s on 16 vCPUs (AMD EPYC)."]}}